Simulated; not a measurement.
{"formula": "Rb2PtSe2", "space_group": "Immm", "property": "phonon spectrum", "method": {"name": "harmonic phonons by finite displacements in r²SCAN+rVV10", "program": "The DFT code for the forces and phonopy 4.13 for the interpolation, with our own scripts for the force constants and sums", "known_error": "In our tests of r²SCAN on insulators without moments, the highest optical frequency at Γ, without any longitudinal shift, was typically 1.3% from the measured one (91 crystals) and the entropy at 298 K 1.2% (62), with nine in ten within about 6 and 4%, but one soft polar mode was 30% too low."}, "notes": ["The force constants are from frozen waves at 5 distinct wavevectors, on a superlattice that is at least 7 Å across.", "The LO–TO splitting is from Born charges and ε∞ found by perturbation theory with r²SCAN.", "The optical frequencies at Γ are without the shift of the longitudinal modes.", "On a superlattice under 10 Å across the displacements may be off by 5% or more, since it has few of the long waves on which they rest.", "The sums over the modes are given whether or not the crystal survives to each temperature, and leave out anharmonicity and thermal expansion.", "An instability between the calculated wavevectors could be missed, as could a weak one to a uniform strain.", "The Debye temperature is that of a Debye spectrum with the same mean frequency, and can lie far from the usual one, which rests on the sound waves.", "The dispersion's lines are in the reciprocal axes of the conventional cell, and run from Γ up to the wave that doubles the primitive cell. A point with * is interpolated, which is least sure for the lowest branches, and can make a real mode imaginary. At ζ = 0 the longitudinal modes have their shift for that direction. On a superlattice under 10 Å across, a low mode with * can be off by half or more, as one was in our test of HfVGe.", "Wavevectors q are in the reciprocal axes of the conventional cell.", "The values leave out spin–orbit coupling.", "The remaining notes are on the crystal's structure and ground state.", "The gap in r²SCAN+rVV10 is typically 20 to 30% too narrow, by our tests."], "caution": "The crystal's structure or ground state is in some doubt; see the notes after the results.", "values": {"has_imaginary_modes": false, "highest_frequency_cm-1": 230, "optical_frequencies_at_gamma_cm-1": [52, 60, 69, 74, 93, 95, 108, 136, 181, 214, 214, 216], "highest_longitudinal_frequency_at_gamma_cm-1": 230, "frequencies_at_zone_boundary_cm-1": {"q = (0, 0, 1)": [25, 41, 56, 60, 63, 66, 83, 89, 91, 116, 127, 181, 213, 214, 216], "q = (0, 1/2, 1/2)": [33, 39, 56, 57, 58, 59, 73, 91, 102, 105, 133, 182, 213, 214, 217], "q = (1/2, 0, 1/2)": [50, 56, 67, 77, 80, 90, 91, 95, 113, 113, 150, 176, 203, 204, 214], "q = (1/2, 1/2, 0)": [55, 60, 63, 76, 78, 88, 94, 98, 105, 118, 149, 179, 199, 202, 215]}, "dispersion_cm-1": {"(ζ, 0, 0)": {"ζ = 0": [0, 0, 0, 52, 59, 74, 77, 93, 95, 108, 136, 181, 214, 215, 230], "ζ = 1/4*": [24, 57, 58, 67, 75, 79, 88, 88, 111, 112, 125, 179, 201, 214, 227], "ζ = 1/2*": [50, 53, 62, 78, 88, 89, 92, 95, 110, 113, 150, 176, 203, 205, 214], "ζ = 3/4*": [50, 61, 66, 76, 77, 79, 91, 96, 97, 113, 114, 178, 199, 215, 222], "ζ = 1": [25, 41, 56, 60, 63, 66, 83, 89, 91, 116, 127, 181, 213, 214, 216]}, "(0, ζ, 0)": {"ζ = 0": [0, 0, 0, 52, 59, 69, 91, 93, 95, 108, 136, 181, 215, 216, 220], "ζ = 1/4*": [17, 23, 29, 55, 59, 65, 84, 92, 101, 105, 135, 182, 214, 215, 219], "ζ = 1/2*": [35, 39, 48, 57, 57, 61, 80, 88, 101, 107, 132, 182, 213, 214, 218], "ζ = 3/4*": [33, 46, 53, 56, 62, 63, 81, 86, 97, 113, 128, 181, 213, 215, 216], "ζ = 1": [25, 41, 56, 60, 63, 66, 83, 89, 91, 116, 127, 181, 213, 214, 216]}, "(0, 0, ζ)": {"ζ = 0": [0, 0, 0, 52, 59, 69, 74, 95, 107, 108, 149, 181, 214, 215, 216], "ζ = 1/4*": [9, 15, 25, 55, 59, 69, 73, 94, 106, 107, 147, 181, 214, 214, 216], "ζ = 1/2*": [17, 28, 46, 58, 59, 68, 73, 92, 102, 108, 142, 181, 214, 214, 216], "ζ = 3/4*": [23, 37, 56, 59, 61, 67, 77, 91, 95, 112, 134, 181, 213, 214, 216], "ζ = 1": [25, 41, 56, 60, 63, 66, 83, 89, 91, 116, 127, 181, 213, 214, 216]}}, "density_of_states": {"bin_width_cm-1": 20, "percent_of_modes": [0, 3, 13, 19, 20, 12, 5, 2, 3, 7, 14, 2]}, "mean_frequency_cm-1": 114, "mean_frequency_by_element_cm-1": {"Rb": 78, "Pt": 113, "Se": 150}, "debye_temperature_of_the_mean_frequency_K": 219, "widest_gap_cm-1": 26, "branch_groups": [{"branches": 11, "range_cm-1": [0, 150], "kinetic_energy_percent": {"Rb": 54, "Se": 25, "Pt": 21}}, {"branches": 1, "range_cm-1": [176, 185], "kinetic_energy_percent": {"Se": 99}}, {"branches": 3, "range_cm-1": [191, 230], "kinetic_energy_percent": {"Se": 75, "Pt": 24}}], "zero_point_energy_meV_per_atom": 21.2, "vibrational_free_energy_meV_per_atom": {"50 K": 20, "100 K": 13, "200 K": -16, "298 K": -55, "600 K": -222, "1000 K": -503}, "vibrational_entropy_J_per_K_mol_atoms": {"50 K": 7.9, "100 K": 19.1, "200 K": 34.2, "298 K": 43.7, "600 K": 60.8, "1000 K": 73.5}, "isochoric_heat_capacity_J_per_K_mol_atoms": {"50 K": 12.5, "100 K": 19.6, "200 K": 23.3, "298 K": 24.2, "600 K": 24.7, "1000 K": 24.9}, "isochoric_specific_heat_at_298_K_J_per_g_K": 0.231, "mean_on_site_force_constant_N_per_m": {"Rb": 34, "Pt": 195, "Se": 122}, "rms_displacement_along_one_axis_at_298_K_Å": {"Rb": 0.139, "Pt": 0.096, "Se": 0.109}, "rms_displacement_along_one_axis_at_0_K_Å": {"Rb": 0.053, "Pt": 0.033, "Se": 0.044}, "rms_displacement_by_axis_at_298_K_Å": {"Rb": {"a": 0.136, "b": 0.145, "c": 0.135}, "Pt": {"a": 0.077, "b": 0.092, "c": 0.114}, "Se": {"a": 0.091, "b": 0.087, "c": 0.141}}}, "structure": {"cell": {"a": 3.78, "b": 7.55, "c": 10.059}, "sites": [["Rb", "4i", 0, 0, 0.3031], ["Pt", "2b", 0, 0.5, 0.5], ["Se", "4g", 0, 0.215, 0]], "relaxed_in": "r²SCAN+rVV10", "starting_structure": "a calculated one from the Materials Project"}, "ground_state": {"method": "r²SCAN+rVV10", "program": "dft", "energy_above_hull_meV_per_atom": 0, "magnetic_order": "none"}, "notes_on_the_results": {"notes": ["The zone's boundary is listed only where a wave doubles the cell. The softest mode there has 40% of its kinetic energy on Pt, 35% on Se and 26% on Rb, and moves the atoms mostly along a.", "The remaining notes are on the crystal's structure and ground state.", "Learned potentials relaxed some other structures of this formula and put them higher, and DFT didn't calculate them, so one may still be lower."]}, "run_times": {"this_property": ["r²SCAN+rVV10 single point, 7 runs (5 atoms, 192 k-points): 10 to 28 s each on 4 vCPUs (AMD EPYC), summing to 2.7 min.", "r²SCAN+rVV10 single point, 19 runs (10 atoms, 96 k-points): 9 to 15 s each on 16 vCPUs (AMD EPYC), summing to 3.9 min.", "r²SCAN DFPT permittivity and Born charges with their ground state (5 atoms, 135 k-points, further k-points of its own for the field's response): 16 s on 16 vCPUs (AMD EPYC).", "phonopy, phonon spectrum and thermal properties from given force constants (5 atoms): 2 s on 4 vCPUs (AMD EPYC).", "phonopy, phonon density of states from given force constants (5 atoms): 2 s on 4 vCPUs (AMD EPYC).", "phonopy, phonon dispersion from given force constants (5 atoms): 2 s on 4 vCPUs (AMD EPYC).", "Together these used 77 vCPU-minutes."]}}